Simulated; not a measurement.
{"property": "adsorption energy", "adsorbate": "NbF5", "adsorbate_name": "niobium pentafluoride", "adsorbate_formula": "F5Nb", "surface": "α-cristobalite SiO₂(101) with 4.9 single silanols per nm²", "series": ["Adsorption of compounds of Nb on α-cristobalite SiO₂(101) with 4.9 single silanols per nm², changing the ligands", "Adsorption of the compounds MF5 on α-cristobalite SiO₂(101) with 4.9 single silanols per nm², changing the central atom M", "Adsorption of NbF5 on the metals, nitrides and oxides that meet in selective deposition, changing the surface"], "definition": "The energy of the slab with one adsorbate, less those of the relaxed clean slab and the free adsorbate, so that a negative one means binding. It has no zero-point, thermal or spin–orbit term.", "method": "Plane-wave PAW DFT, with a dipole correction and Gaussian smearing of 0.01 eV, extrapolated to none. r²SCAN+rVV10 relaxed the slabs at a cutoff of 570 eV with the Γ point. rev-vdW-DF2, RPBE-D3, HSE06-D3 and ωB97M-V are self-consistent single points on those structures, at 510 eV (570 for ωB97M-V). D3 is the dftd3 library's, with zero damping for RPBE and Becke–Johnson damping for HSE06. The free adsorbate is in a box, at Γ. The DFT code's cutoffs are the middle of a smooth edge, and its single points have its search for lower electronic states. The slab's runs have no spin, and that with the adsorbate was tested for a magnetic state.", "slab": "The slab was cut from the bulk crystal, with two sheets of tetrahedra. Its lowest layers are held at the bulk's places, and their cut bonds are capped with H. Its top was annealed with the learned potential PET-MAD-S 1.6, and r²SCAN+rVV10 then chose among several forms. Its cell has 64 O, 32 Si and 16 H, and one adsorbate on one side, which is 0.61 per nm².", "search": "The learned potential PET-MAD with D3 and another learned potential proposed poses from 208 starts and 48 further moves. DFT took a few steps in 10 trials, and went on to relax 6. The search was for the whole molecule, and didn't look for its reactions, whose products may lie much lower. Starts were put in contact, so a barrier may lie between the gas and a structure here.", "known_errors": "Against 14 measured energies of small molecules on hydroxylated silica, r²SCAN+rVV10 failed our check. It missed them by 0.51 eV on average (95% of their mean), mostly binding too strongly, and changes between like cases by 0.30 eV (326%). The other methods' errors in the energies were 83% in rev-vdW-DF2, 78% in RPBE-D3, 101% in HSE06-D3 and 93% in ωB97M-V. All but one of those cases set a powder against the best site of a small patch of glass, which has deep hollows and strained Si. They leave out additions across a Si–O bond, by a rule made after the first results. On quartz, the one crystal, r²SCAN+rVV10's error was 5%. None of those adsorbates had F or Nb. In 76 adsorptions of molecules on silicon and, less often, its oxide and nitride, mostly weak ones, the mean differences from our values corrected to CCSD(T) were 8% (0.05 eV) for r²SCAN+rVV10, 10% for rev-vdW-DF2, 12% for ωB97M-V, 15% for RPBE-D3 and 17% for HSE06-D3. In 70 random cases, two searches that were at least as thorough as this one differed by over 0.05 eV in five (by up to 1.2 eV, or about 50%), and in a sixth only one of them found a minimum with the molecule whole. So a lower structure is missed in a few per cent or more. In 25 cases, 1.3 to 2 times the area moved the energy by 0.02 eV on average (1%), and 0.19 at most. In 27 cases on nine crystalline faces, a slab half as thick again moved it by 0.01 eV on average (1%) and 0.08 at most, but on rutile TiO₂(110) the thickness moved it by up to 0.3 eV (12%).", "notes": ["The energies count from a single molecule, but its vapour can be largely dimers or larger clusters, from which it would bind less strongly."], "adsorption_energy_eV": {"r²SCAN+rVV10": -1.23, "rev-vdW-DF2": -1.04, "RPBE-D3": -0.83, "HSE06-D3": -1.18, "ωB97M-V": -1.22}, "agreement": "The 5 functionals agree on the sign. They span 0.40 eV, or 33% of r²SCAN+rVV10's value.", "log10_of_the_desorption_rate_per_s": {"about": "Only an estimate, which takes the binding energy for the barrier. Its prefactor of 1e16 per second is assumed, and could be off by two or three powers of ten. Each 0.1 eV of error in the energy is about another, and r²SCAN+rVV10 mostly binds too strongly, so the true rate is probably higher, and may lie outside the range. A reaction may come first.", "150 °C": {"r²SCAN+rVV10": 1, "range_over_the_functionals": [1, 6]}, "300 °C": {"r²SCAN+rVV10": 5, "range_over_the_functionals": [5, 9]}}, "in_r²SCAN+rVV10": {"geometry": {"about": "A bond here is a distance within 0.4 Å of the sum of two covalent radii, or 0.3 Å with H.", "binding": "Its Nb is bonded to 1 O of the surface. It accepts 2 hydrogen bonds.", "bonds_to_the_surface": {"adsorbate Nb (which had bonds to 5 F) to surface O (which had bonds to 1 H and 1 Si)": {"ang": [2.25], "bond_index_ICOBI": [0.29]}}, "hydrogen_bonds_ang": [{"surface O–H···F": 1.82}, {"surface O–H···F": 1.95}], "height_of_its_lowest_F_over_the_outermost_O_ang": 1.17, "its_most_changed_bonds_free_and_adsorbed_ang": {"Nb–F": [[1.839, 1.906], [1.872, 1.9], [1.839, 1.859], [1.872, 1.864]]}, "largest_move_in_the_slab_but_for_H_ang": {"O": 0.27}, "shortest_distance_to_its_periodic_images_ang": 10.09}, "parts_of_the_energy_eV": {"straining_the_slab": 0.22, "straining_the_adsorbate": 0.4, "joining_the_two_in_those_shapes": -1.85}, "rVV10's_term_within_the_whole_eV": -0.21, "bader_charges_e": {"net_on_the_adsorbate's_atoms": -0.08, "at_its_closest_bonds_before_and_after": {"adsorbate Nb (which had bonds to 5 F)": [3.08, 3.12], "surface O (which had bonds to 1 H and 1 Si)": [-1.45, -1.44]}}, "dipole_of_the_free_adsorbate_debye": 0.01, "shift_of_the_vacuum_level_on_adsorption_eV": 0.23, "vibrations": {"about": "Harmonic and unscaled. The slab is fixed but for atoms bonded to the adsorbate (unless 6.5 or more times as heavy as their partner), so some modes are partly the slab's. The zero-point change is with all of it fixed. The adsorbed list has only modes with over 12% of their kinetic energy on the adsorbate, so it may lack the Nb–O stretching against the surface, in which mostly the slab's lighter atom moves. Modes against the surface are rough, and those under 100 cm⁻¹ aren't listed.", "free_per_cm": [734, 734, 719, 701, 627, 272, 272, 247, 213, 213], "adsorbed_per_cm": [736, 711, 685, 680, 637, 573, 301, 289, 235, 228, 220, 202, 181, 126, 106], "change_of_zero_point_energy_on_adsorption_eV": 0.02}, "other_relaxed_structures": [{"binding": "Its Nb is bonded to 2 O of the surface. It accepts 2 hydrogen bonds.", "closest_bonds": ["adsorbate Nb (which had bonds to 5 F) to surface O (which had bonds to 1 H and 1 Si), 2.34 Å", "adsorbate Nb (which had bonds to 5 F) to surface O (which had bonds to 1 H and 1 Si), 2.41 Å"], "energy_from_the_same_zero_eV": -0.99}, {"binding": "It is split into F4HNbO (with OH from the slab, with no bond to the surface) and F (bonded to the surface's Si). Within the adsorbate 1 Nb–F bond opened. Within the slab 1 Si–O bond opened.", "energy_from_the_same_zero_eV": -0.99}], "structure": {"about": "In Å, from the slab's nearest atom, with z along the outward normal.", "cell_ang": [[12.857, 0.0, 0.0], [-2.052, 12.692, 0.0], [0.0, 0.0, 29.0]], "adsorbate": ["Nb 2.61 1.04 1.67", "F 1.48 2.29 0.79", "F 3.76 -0.39 2.01", "F 4.02 2.23 1.45", "F 1.23 -0.24 1.32", "F 2.14 1.44 3.40"], "nearest_atoms_of_the_slab": ["H 0.00 0.00 0.00", "H -0.05 3.25 0.06", "O 3.17 0.46 -0.43", "H 3.23 -0.51 -0.52", "O -0.49 0.39 -0.74", "O -0.70 3.86 -0.33", "O 2.03 2.13 -2.16", "O 4.63 2.28 -1.75", "H 4.30 -2.72 -0.35", "Si 3.37 1.30 -1.87", "O 3.45 -2.61 -0.80", "Si -0.37 4.52 -1.76"]}}, "orbital_levels_from_the_vacuum_eV": {"about": "A thin slab's edges differ from a thick crystal's, and may be those of either face. An empty level within 1.2 eV of the vacuum is left out.", "r²SCAN+rVV10": {"clean_slab_over_the_whole_zone": {"highest_filled": -8.31, "lowest_empty": -1.59}, "free_adsorbate": {"highest_filled": -10.69, "lowest_empty": -4.14}, "with_the_adsorbate_on_the_mesh": {"highest_filled": -8.43, "lowest_empty": -4.06, "shares_of_those_on_the_adsorbate": [0.0, 0.97]}}, "HSE06": {"clean_slab_over_the_whole_zone": {"highest_filled": -9.17, "lowest_empty": -1.4}, "free_adsorbate": {"highest_filled": -11.88, "lowest_empty": -3.85}, "with_the_adsorbate_on_the_mesh": {"highest_filled": -9.34, "lowest_empty": -3.74, "shares_of_those_on_the_adsorbate": [0.0, 0.97]}}}, "runs_below": "They are those on the slab with its adsorbate, and any that ran out of memory. The references' had like inputs, and are left out with their warnings. The first steps were stopped after six on purpose, which the DFT code can call a failure.", "run_times": ["relaxations with a learned potential, and not DFT (118 atoms): 19 s on one shared H100.", "search for poses with the learned potential PET-MAD-S 1.6.0 and D3 (118 atoms): 1,344 s on 16 vCPUs (AMD EPYC).", "r²SCAN+rVV10 first steps from several poses in the DFT code, 3 runs (118 atoms): 180 to 345 s each on 8 vCPUs (AMD EPYC).", "r²SCAN+rVV10 relaxation, 5 runs (118 atoms): 65 to 149 s each on 8 vCPUs (AMD EPYC).", "r²SCAN+rVV10 forces at displaced structures, for vibrations, in the DFT code (118 atoms): 1,634 s on 8 vCPUs (AMD EPYC).", "run in the DFT code that needed more memory, 2 runs: 192 to 205 s each on 8 vCPUs (AMD EPYC).", "r²SCAN+rVV10 single point, 2 runs (118 atoms): 88 to 152 s each on 16 vCPUs (AMD EPYC).", "r²SCAN+rVV10 single point, 2 runs (118 atoms): 165 to 225 s each on 8 vCPUs (AMD EPYC).", "rev-vdW-DF2 and RPBE single points (118 atoms): 56 s on 8 vCPUs (AMD EPYC).", "HSE06 single point (118 atoms): 14 s on one H200.", "ωB97M-V single point (118 atoms): 22 s on one H200."]}